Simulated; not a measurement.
{"formula": "Cs2Y2NpSe6", "space_group": "C2/m", "property": "Bader charges", "method": {"name": "r²SCAN+rVV10, with Bader's analysis of the density", "program": "our DFT code", "known_error": "In our tests on over 100 crystals, our DFT code's and VASP's mean charges of an element differed by 0.01 e in the median, and by about 0.3 e at most, in perchlorates, where our DFT code's match a calculation with all the electrons."}, "notes": ["A Bader charge is not an oxidation state: in a salt it's usually smaller, and in an alloy it also counts how the atoms share the space.", "Our own script averages the atoms' charges, and gives any maximum of the density on a bond between two like atoms of a non-metal or metalloid to those atoms.", "The values leave out spin–orbit coupling.", "The remaining notes are on the crystal's structure and ground state.", "A partly filled 5f shell has several states in r²SCAN, and a calculation can end in one that is up to 0.1 eV per atom above the lowest, with another gap and another ranking of the magnetic orders.", "The ground state's moments on neptunium are the spins alone, without the orbital moments that spin–orbit coupling brings. The real moments on neptunium, and their order, may be quite different, or they may vanish.", "r²SCAN puts the filled 5f levels of neptunium too high and the empty ones too low, so the real gap may be much wider than r²SCAN's.", "With spin–orbit coupling a gap in r²SCAN+rVV10 is usually too narrow, so it needn't be nearer the real one than the gap without.", "r²SCAN+rVV10 can choose the wrong magnetic order, or give one to a crystal that really has none."], "caution": "The crystal's structure or ground state is in some doubt; see the notes after the results.", "structure": {"cell": {"a": 7.192, "b": 12.459, "c": 8.826, "beta": 106.1}, "sites": [["Cs", "4g", 0, 0.1686, 0], ["Y", "4h", 0, 0.3332, 0.5], ["Np", "2c", 0, 0, 0.5], ["Se", "4i", 0.2671, 0, 0.3163], ["Se", "8j", 0.2274, 0.1643, 0.684]], "relaxed_in": "r²SCAN+rVV10", "starting_structure": "a calculated one from the Alexandria database"}, "values": {"mean_charges_e": {"Cs": 0.8, "Y": 1.97, "Np": 1.92, "Se": -1.24}, "mean_basin_volumes_Å3": {"Cs": 38.5, "Y": 15.3, "Np": 20.2, "Se": 38.7}}, "ground_state": {"method": "r²SCAN+rVV10", "program": "our DFT code", "energy_above_hull_meV_per_atom": 0, "magnetic_order": "antiferromagnetic"}, "notes_on_the_results": {"notes": ["The basins leave out 5% of the cell, where the density is under 0.001 electrons per bohr³.", "The remaining notes are on the crystal's structure and ground state.", "The spins lie 7.2 Å or more apart and hardly couple, so they would be paramagnetic at all but the lowest temperatures.", "The ground state's band edges weren't searched for again with spin–orbit coupling, so its gap with that may be too wide."]}, "run_times": {"this_property": ["Our DFT code, r²SCAN+rVV10 single point with Bader charges (22 atoms, 48 k-points, spin-polarised): 1.7 min on 16 vCPUs (Intel Xeon)."]}}